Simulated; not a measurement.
{"formula": "B6P", "space_group": "R-3m", "property": "relaxed structure and ground state", "method": {"name": "PBE+D3", "program": "dft", "in_general": "The crystal is relaxed with density functional theory in a plane-wave PAW code, using PBE+D3, with spin. That is PBE, a GGA functional, with the D3(BJ) correction for dispersion forces. DFT starts from a learned potential's guess (PET-MAD or PET-OMat) where that lies near the starting structure, and from the starting structure too where the guess goes far. A few collinear magnetic orders are tried wherever a moment survives, and the relaxation keeps the starting symmetry unless such an order lowers it. All this is at 0 K, for perfectly ordered crystals, without zero-point energy, spin–orbit coupling or a Hubbard U."}, "values": {"volume_Å3_per_atom": 8.59, "density_g_per_cm3": 2.65, "formation_energy_eV_per_atom": -0.3, "band_gap_eV": 2.48, "least_direct_gap_eV": 2.51, "magnetic_order": "none"}, "structure": {"cell": {"a": 5.954, "c": 11.751}, "sites": [["B", "18h", 0.1044, 0.8956, 0.3822], ["B", "18h", 0.1555, 0.8445, 0.5284], ["P", "6c", 0, 0, 0.0951]], "relaxed_in": "PBE+D3", "starting_structure": "a calculated one from the Materials Project", "before_relaxation": {"space_group": "R-3m", "cell": {"a": 5.979, "c": 11.828}, "sites": [["B", "18h", 0.1046, 0.8954, 0.3826], ["B", "18h", 0.1556, 0.8444, 0.5285], ["P", "6c", 0, 0, 0.0947]]}}, "notes_on_the_results": {"notes": ["Relaxed B₆P: space group R-3m, 14 atoms in the primitive cell, 8.59 Å³ per atom, 2.65 g/cm³", "Neighbours: B1 has 6 B at 1.72 to 1.86 Å. B2 has 5 B (2 at 1.74, 2 at 1.76 and 1 at 1.80 Å) and 1 P at 1.90 Å. P has 3 B at 1.90 Å and 1 P at 2.23 Å.", "Formation energy: −0.300 eV per atom, from α-rhombohedral B (space group R-3m) and black P (space group Cmce; measured enthalpies usually start from red P or else from white P, which lies higher).", "Magnetism: no moments survive from a start with parallel spins.", "Band gap (PBE+D3): 2.48 eV, indirect, from a point near k = (0.23, 0, 0.2) to the zone-boundary point k = (0.5, 0, 0.5). The least direct gap is 2.51 eV, at the zone-boundary point k = (0.5, 0, 0.5). Here k is in the reciprocal axes of the conventional cell."]}, "run_times": {"this_calculation": ["PBE+D3 single point, 2 runs (14 atoms): 3 s (80 k-points, spin-polarised) and 3 s (7×7×7 k-mesh) on 4 vCPUs (AMD EPYC).", "PBE+D3 relaxation (14 atoms, 80 k-points, 7 steps): 5 s on 4 vCPUs (AMD EPYC).", "PBE+D3 single point with band energies, 2 runs (14 atoms, 80 k-points): 3 s (bands at 36 k-points) and 4 s (bands at 74 k-points) on 4 vCPUs (AMD EPYC).", "s-dftd3, D3 dispersion energies at several volumes (14 atoms): 1 s on 4 vCPUs (AMD EPYC).", "Together these used 76 vCPU-seconds."]}}